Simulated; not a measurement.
{"formula": "Ba2Cu6As3", "space_group": "P-62m", "property": "orbital make-up of the electronic states", "method": {"name": "r²SCAN, with Löwdin's projections of the states", "program": "our DFT code", "known_error": "In our tests on 61 crystals, our DFT code and VASP agreed within 0.05 eV on a centre and 1 point on a share nine times in ten, but another choice of orbitals often changes a share by 10 to 60% of itself, and typically moves a centre by 0.1 eV, or by 0.3 for an early metal's d and 0.7 for a metal's p."}, "notes": ["Our DFT code projects the states on free atoms' orbitals, made orthogonal by Löwdin's method, and our own script averages over energy, so counts and shares are approximate.", "A shell's centre is the mean energy of the middle 80% of its filled states, over all its element's atoms, and its marks are the means around their 10% and 90% points. Its count includes its share of the bonds, so a formally empty shell has one too.", "Energies are from the Fermi level, and states are counted down to −12 eV, or −17 for Ba 5p, As 4s and As 4p. A shell may have gaps between its marks, so its centre is a mean and needn't be a level. Weight in a distant band can pull a mark far out, and the centre too.", "Densities of states are of both spins, and are converged to about 5%, except beside narrow peaks and in dips. Those at the Fermi level are averaged over about 0.1 eV, so beside a steep edge they take in its tail.", "The empty d shell of Ba is projected on for the shares, and not for the counts.", "The d shell of Ba is wide enough to take in part of the neighbours' states, so its weight at the Fermi level can be too high.", "These states are calculated without spin–orbit coupling, which would split Ba 5p."], "caution": "Some of these results are doubtful; see the notes after them.", "structure": {"cell": {"a": 8.002, "c": 4.229}, "sites": [["Ba", "2c", "1/3", "2/3", 0], ["Cu", "3f", 0.1826, 0, 0], ["Cu", "3g", 0.8105, 0, 0.5], ["As", "3g", 0.3422, 0, 0.5]], "relaxed_in": "r²SCAN", "starting_structure": "a calculated one from the Alexandria database"}, "values": {"filled_shells": {"Ba 5p": {"electrons_per_atom": 6.0, "centre_eV": -13.95, "lower_mark_eV": -14.2, "upper_mark_eV": -13.2}, "Cu 3d": {"electrons_per_atom": 9.8, "centre_eV": -2.98, "lower_mark_eV": -4.3, "upper_mark_eV": -1.9}, "As 4s": {"electrons_per_atom": 1.8, "centre_eV": -11.09, "lower_mark_eV": -12.4, "upper_mark_eV": -6.2}, "As 4p": {"electrons_per_atom": 4.5, "centre_eV": -3.08, "lower_mark_eV": -5.4, "upper_mark_eV": -0.9}}, "states_at_the_fermi_level_per_eV_per_atom": 0.16, "mean_states_per_eV_per_atom_in_ranges_from_the_fermi_level": {"−1.5 to 0 eV": 0.46, "−0.3 to 0 eV": 0.24, "0 to 0.3 eV": 0.21, "0 to 1.5 eV": 0.31}, "shares_at_the_fermi_level_percent": {"Ba 5d": 24, "As 4p": 20, "Cu 3d": 15, "As 4s": 1, "the rest": 40}, "states_at_the_fermi_level_per_eV_per_atom_of_its_element": {"Ba 5d": 0.22, "Cu 3d": 0.046, "As 4s": 0.003, "As 4p": 0.12}}, "ground_state": {"method": "r²SCAN", "program": "our DFT code", "energy_above_hull_meV_per_atom": 48, "magnetic_order": "none"}, "notes_on_the_results": {"notes": ["Within 1.5 eV of the Fermi level the density of states, per eV and atom and averaged over about 0.1 eV, is highest (1.08) at −1.10 eV. It stays above half of that from −1.43 to −0.93 eV. Within 1.5 eV of the Fermi level it is lowest (0.16) at +0.05 eV.", "The rest of the states lies in shells that aren't named, such as most elements' outer s, or in no orbital, as between the atoms. At the Fermi level it is so large that the named shells are a poor description. Most metals' empty p shells aren't projected on, so their neighbours' counts and shares take in part of that weight."]}, "run_times": {"this_property": ["Our DFT code, r²SCAN single point with density of states, 2 runs (11 atoms, 225 k-points, 1,600-point k-mesh for the density of states): 38 to 45 s each on 16 vCPUs (AMD EPYC).", "Of these, the runs added for the analysis of the shells (methods run: r²SCAN) used 12 vCPU-minutes.", "Of these, the runs added for the analysis of the Fermi level (methods run: r²SCAN) used 10 vCPU-minutes.", "A calculation may also rest on runs that weren't added for it."]}}